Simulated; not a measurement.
{"material": "amorphous Si₇₄N₂₆ at 2.509 g/cm³", "family": "covalent amorphous films", "design": {"base": "Si", "second": "N", "second_percent": 26, "third": null, "third_percent": 0, "fourth": null, "fourth_percent": 0, "packing": 98}, "nominal_atomic_percent": {"N": 26.0, "Si": 74.0}, "method": "One cell of this glass, which learned potentials quenched from the melt and DFT then relaxed. One cell's values scatter about the glass's. Springs hindered gas molecules from forming while it was hot, and where there is Si they also hinder any O from bonding to C or H. The density is an input. So fast a quench leaves far more dangling bonds than a real film has, and the composition may really crystallise or unmix. VASP then calculated the cells in r²SCAN+rVV10 at one k-point, without spin. A cell counts as relaxed if no force is over 0.15 eV/Å. A learned potential proposes how the ions follow a strain or a field, and directions in which it slides are pinned. That can leave one cell's modulus a fifth too high. The moduli are Voigt's averages, an upper bound. Neighbours are counted within 0.4 Å of the sum of their covalent radii but not across four-membered rings, and their means are over the atoms other than hydrogen. The mean bond length averages each kind of bond's median, and leaves out bonds to hydrogen. The formation energy is from the elements' crystals and molecules, whose runs had their own cutoff and k-meshes, with no correction. The electrons' responses are plain r²SCAN's. The spectrum is of independent electrons on a finer mesh, with the empty bands raised by HSE06's shift. The index is at 633 nm, from ε∞ in a finite field, with that spectrum's dispersion. A defect's absorption can pull a cell's index below √ε∞.", "check_against_measurements": {"summary": "Against measurements on deposited films, at their measured densities, this method's mean error, and its root-mean-square error in a change, were: Young's modulus 15% high and 31% (9 cases, and 4 with no value); index 31% high and 76% (10 cases, and 7 with no value); dielectric constant κ 4% low and 23% (13 cases, and 1 with no value). Over amorphous materials of all sorts, they were 1% high and 2% for 50 bond lengths, and 1% high and 13% for 53 coordination numbers. The index did no better than predicting no change. No formation energy or thermal conductivity was compared.", "properties": {"Young's modulus": {"bar": "missed, with an error in a change of 31%, against a bar of 22% and 143% for predicting no change", "least_change_taken_as_resolved": "37%"}, "dielectric constant κ": {"bar": "missed, with an error in a change of 23%, against a bar of 15% and 40% for predicting no change", "least_change_taken_as_resolved": "27%"}, "mean bond length": {"bar": "missed, with an error in a change of 2.7% among films, against a bar of 2% and 22% for predicting no change", "least_change_taken_as_resolved": "4%"}, "mean coordination number": {"bar": "missed, with an error in a change of 13% (15% among films), against a bar of 10% and 69% for predicting no change", "least_change_taken_as_resolved": "17%"}}, "failed": {"refractive index": "an error in a change of 76%, against a bar of 3.5% and 18% for predicting no change"}}, "atoms_in_the_cell": {"N": 26, "Si": 74}, "density_g_per_cm3": 2.509, "youngs_modulus_gpa": 141.714, "mean_coordination": 3.74, "mean_bond_length_angstrom": 2.114, "formation_energy_ev_per_atom": -0.275, "pressure_gpa": -0.688, "bulk_modulus_gpa": 96.286, "shear_modulus_gpa": 56.473, "failures": [], "structure_from_the_learned_potential": {"cubic_cell_side_angstrom": 11.736, "positions_angstrom": {"N": [[1.425, 3.952, 4.651], [0.437, 0.811, 10.353], [4.986, 1.087, 1.613], [4.744, 10.158, 8.32], [9.402, 5.069, 8.428], [7.458, 2.142, 1.363], [8.013, 0.576, 10.865], [5.14, 11.48, 10.81], [10.041, 1.938, 0.503], [5.422, 9.646, 3.46], [2.626, 11.594, 9.51], [6.987, 0.347, 3.525], [8.283, 3.511, 10.717], [10.463, 4.535, 1.822], [2.687, 0.726, 0.363], [4.25, 0.595, 4.07], [1.515, 0.787, 4.546], [10.989, 3.329, 10.019], [11.341, 2.226, 3.234], [0.601, 2.667, 0.693], [2.547, 2.396, 2.542], [4.733, 8.485, 5.947], [6.774, 10.86, 1.108], [4.107, 10.091, 1.132], [3.102, 10.78, 6.118], [5.865, 10.949, 5.818]], "Si": [[8.424, 2.052, 11.694], [10.919, 5.958, 8.678], [7.858, 7.105, 11.02], [4.22, 11.721, 0.545], [3.07, 0.571, 5.317], [2.236, 2.331, 0.841], [7.557, 11.001, 6.27], [9.412, 3.621, 9.385], [4.126, 6.09, 3.372], [4.617, 10.088, 6.611], [2.025, 8.835, 3.664], [3.683, 5.304, 9.344], [6.555, 7.425, 1.25], [10.78, 7.936, 9.954], [1.333, 2.68, 7.572], [11.367, 6.006, 1.428], [4.417, 8.377, 4.24], [5.178, 1.843, 8.353], [1.717, 11.583, 11.001], [0.973, 9.603, 0.16], [0.227, 7.108, 3.477], [0.627, 4.142, 9.316], [10.308, 10.397, 3.282], [9.007, 4.924, 2.76], [5.162, 8.597, 9.037], [5.314, 3.897, 3.435], [10.137, 10.017, 8.796], [1.554, 5.969, 0.136], [3.544, 6.732, 1.097], [9.901, 8.202, 4.05], [5.66, 4.182, 8.931], [11.367, 2.08, 11.123], [0.757, 10.911, 4.186], [9.314, 1.936, 7.906], [2.409, 4.074, 10.841], [6.827, 11.041, 11.098], [1.405, 7.897, 10.296], [5.689, 5.221, 0.8], [2.826, 5.007, 5.089], [5.606, 11.249, 4.181], [2.799, 8.995, 1.441], [4.172, 1.889, 2.906], [1.27, 2.379, 3.759], [6.274, 5.258, 6.956], [1.537, 8.001, 7.674], [2.861, 6.127, 7.24], [11.709, 11.083, 7.427], [4.924, 7.21, 7.124], [11.176, 1.483, 6.573], [8.635, 5.333, 6.826], [7.071, 4.802, 10.667], [5.67, 9.592, 1.729], [3.767, 7.381, 10.476], [8.813, 0.181, 9.361], [4.843, 3.937, 5.667], [1.591, 9.879, 6.241], [8.593, 0.105, 4.261], [3.556, 2.33, 6.746], [7.28, 0.982, 7.698], [11.569, 6.803, 6.677], [8.551, 7.197, 2.446], [10.122, 2.004, 4.543], [1.266, 0.697, 8.787], [10.958, 2.879, 1.68], [10.454, 9.933, 0.861], [9.938, 7.637, 0.471], [0.113, 5.174, 4.905], [6.653, 0.712, 1.881], [8.375, 9.202, 7.553], [4.327, 11.568, 9.291], [7.315, 9.002, 9.726], [9.626, 4.264, 4.948], [7.124, 3.749, 2.06], [9.357, 7.508, 6.246]]}}, "structure_relaxed_by_dft": {"cubic_cell_side_angstrom": 11.736, "positions_angstrom": {"N": [[1.449, 4.009, 4.621], [0.435, 0.788, 10.253], [5.011, 1.097, 1.588], [4.758, 10.162, 8.327], [9.408, 5.057, 8.428], [7.501, 2.089, 1.366], [8.025, 0.518, 10.861], [5.146, 11.439, 10.803], [10.058, 1.894, 0.47], [5.397, 9.631, 3.476], [2.616, 11.573, 9.462], [6.992, 0.319, 3.514], [8.291, 3.455, 10.7], [10.452, 4.509, 1.787], [2.71, 0.758, 0.288], [4.269, 0.619, 4.061], [1.524, 0.817, 4.548], [10.994, 3.336, 10.028], [11.359, 2.24, 3.209], [0.61, 2.6, 0.655], [2.56, 2.383, 2.519], [4.765, 8.482, 5.988], [6.752, 10.809, 1.109], [4.068, 10.137, 1.186], [3.159, 10.782, 6.091], [5.894, 10.946, 5.818]], "Si": [[8.442, 1.999, 11.682], [10.933, 5.944, 8.654], [7.814, 7.06, 11.029], [4.228, 0.001, 0.532], [3.094, 0.587, 5.31], [2.262, 2.355, 0.801], [7.589, 10.996, 6.275], [9.418, 3.592, 9.376], [4.138, 6.131, 3.354], [4.663, 10.097, 6.627], [1.92, 8.833, 3.896], [3.711, 5.34, 9.433], [6.456, 7.328, 1.253], [10.899, 7.956, 9.888], [1.341, 2.713, 7.569], [11.324, 5.997, 1.401], [4.445, 8.357, 4.285], [5.19, 1.838, 8.35], [1.706, 11.577, 10.971], [0.896, 9.673, 0.245], [0.17, 7.128, 3.43], [0.633, 4.156, 9.344], [10.252, 10.424, 3.234], [9.009, 4.91, 2.75], [5.162, 8.601, 9.073], [5.32, 3.927, 3.366], [10.211, 10.028, 8.698], [1.522, 5.978, 0.217], [3.374, 6.943, 1.229], [9.854, 8.214, 4.014], [5.663, 4.171, 8.951], [11.371, 2.042, 11.077], [0.597, 11.042, 4.339], [9.349, 1.901, 7.923], [2.416, 4.136, 10.901], [6.832, 10.983, 11.097], [1.444, 7.901, 10.497], [5.626, 5.048, 0.811], [2.861, 5.046, 5.122], [5.605, 11.248, 4.183], [2.675, 9.201, 1.605], [4.21, 1.91, 2.886], [1.287, 2.421, 3.739], [6.258, 5.241, 6.96], [1.506, 8.0, 7.806], [2.852, 6.102, 7.318], [11.73, 11.067, 7.179], [4.913, 7.198, 7.177], [11.19, 1.555, 6.529], [8.623, 5.321, 6.83], [7.073, 4.739, 10.717], [5.637, 9.557, 1.739], [3.784, 7.447, 10.573], [8.812, 0.149, 9.336], [4.851, 3.92, 5.624], [1.754, 9.742, 6.219], [8.599, 0.121, 4.251], [3.559, 2.342, 6.738], [7.292, 0.975, 7.697], [11.587, 6.808, 6.675], [8.536, 7.199, 2.365], [10.128, 2.05, 4.507], [1.285, 0.67, 8.698], [10.971, 2.852, 1.633], [10.337, 9.977, 0.802], [9.912, 7.617, 0.392], [0.116, 5.221, 4.875], [6.666, 0.675, 1.87], [8.404, 9.178, 7.544], [4.334, 11.568, 9.282], [7.324, 8.966, 9.718], [9.653, 4.31, 4.951], [7.174, 3.69, 2.062], [9.368, 7.494, 6.225]]}}, "run_times": ["melt and quenches on learned NEPs in LAMMPS, and an anneal on PET-MAD-S 1.6, 6 runs (100 atoms): 3,533 to 5,190 s each on 4 vCPUs (AMD EPYC).", "r²SCAN+rVV10 relaxation in VASP, 6 runs (100 atoms): 437 to 888 s each on 16 vCPUs (AMD EPYC, Intel Xeon).", "r²SCAN response to a field in VASP, with no result: 94 s on 16 vCPUs (AMD EPYC).", "r²SCAN+rVV10 elastic constants in VASP, 6 runs (100 atoms): 1,092 to 1,422 s each on 16 vCPUs (AMD EPYC).", "HSE06 levels in VASP, 4 runs (100 atoms): 127 to 144 s each on 16 vCPUs (AMD EPYC).", "r²SCAN optical spectrum in VASP, 4 runs (100 atoms): 496 to 774 s each on 16 vCPUs (AMD EPYC).", "r²SCAN response to a field in VASP, 3 runs (100 atoms): 982 to 2,666 s each on 16 vCPUs (AMD EPYC, Intel Xeon).", "r²SCAN+rVV10 force constants in VASP, 3 runs (100 atoms): 529 to 2,152 s each on 16 vCPUs (AMD EPYC, Intel Xeon)."]}